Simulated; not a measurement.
{"material": "amorphous SiO₂/largely crystalline HfO₂ with an oxide layer of 75% Y and 25% Ga", "family": "dipole layers between amorphous silica and largely crystalline hafnia", "design": {"dopant": "Ga", "codopant": "Y", "share": 75}, "added_cations_1e14_per_cm2": {"Ga": 1.81, "Y": 5.44}, "method": "Learned potentials made this structure. NEP89 quenched the two films, and PET-MAD relaxed them, and then, with every mass set to 25 u, melted the middle of the stack at 5000 K, held it at 3200 K for 4.5 ps, cooled it to 1400 K in 9 ps and then to 100 K, and relaxed it. r²SCAN at 500 eV (PAW, Γ point, dipole correction) then relaxed it for up to 12 steps, towards 0.12 eV/Å. Atoms tagged 0 stayed where the potentials put them, and those tagged 2 moved as one body. The undoped stacks' and crystalline oxides' values were calculated beforehand in the DFT code, with the same PAW files. A threshold shift is the vacuum step of a blank, which is the same stack with a layer of HfO₂, less this stack's.", "check_against_measurements": "This method missed its check: for six elements, differences between mean shifts were 0.32 V off, where 0.25 was allowed and predicting no change gives 0.44. That supports a large change's direction, and not its size. The other quantities are unchecked. No measured shift was compared for Ga. Measured with Y alone, in other stacks: −0.14 V for 0.1 nm of its oxide, and −0.22 V for 0.7 nm (Zheng et al., IEEE Transactions on Electron Devices, 2022).", "limits": "There is no silicon channel, gate metal or fixed charge, and the layer was put at the interface by hand. The potentials have no explicit long-range electrostatics. PET-MAD's energies favour large dipoles more than r²SCAN's do, so it probably exaggerates differences between layers. The slab's free faces can set its gap. The melt's height is fixed by an assumed volume for each oxide, which the added thickness mostly repeats.", "note": "This is one small glass. Its step scatters from glass to glass by 0.6 to 1.2 V, depending on the layer, so only the mean of many is a prediction. A state's shares are as the DFT code divides it among the atoms, and another division would give other shares.", "zero_of_the_shifts": "The blank only adds HfO₂ to HfO₂, which should shift nothing, yet its vacuum step lies 0.26 ± 0.05 V from that of the stack with no layer, for an unknown cause. So the zero of these shifts is unsure by about that much, and those from the blank were mostly more negative than the measured ones. This layer's mean shift is negative from the blank and positive from the stack with no layer, so the calculation doesn't show which way it moves a threshold.", "threshold_shift_of_all_cells_V": {"mean": -0.229, "standard_error": 0.067, "cells": 128, "mean_from_the_stack_with_no_layer": 0.036}, "r2SCAN": {"vacuum_step_hafnia_less_silica_eV": -0.495, "slab_gap_eV": 4.341, "highest_filled_state_shares": {"O": 0.95, "Si": 0.01, "Hf": 0.02, "Y": 0.02, "Ga": 0.0}, "lowest_empty_state_shares": {"O": 0.64, "Si": 0.16, "Hf": 0.11, "Y": 0.08, "Ga": 0.02}, "threshold_shift_V": -0.456, "largest_force_left_eV_per_angstrom": 0.062, "dopants": {"Ga": {"effective_coordination_number": 4.03, "oxygen_bond_angstrom": 1.872, "share_of_its_oxygens_on_Si": 0.38, "share_of_its_oxygens_on_Hf": 0.75}, "Y": {"effective_coordination_number": 5.4, "oxygen_bond_angstrom": 2.271, "share_of_its_oxygens_on_Si": 0.44, "share_of_its_oxygens_on_Hf": 0.75}}, "Si_O_Si_bridges": 40, "oxygens_on_one_Si": 16, "O_O_bonds": 0}, "structure_from_the_learned_potentials": {"cell_angstrom": [10.5, 10.5, 29.0], "elements": "O O O O Si O O Si O O O Si O O Si O O Si O O O O O O O O O O Si O Si O Si O O Si O Si O O O O Si O Si O O Si O O Si Si Si O O Si O O O O O Si Si O Si Si O Si Si Si O O O O O O O O O O Hf Hf Hf Hf Hf O Hf O O Hf Hf O O O O O O O O Hf O O O Hf Hf O Hf O O Hf Hf O Hf O O Hf O O O O O O Hf O O Hf Hf Hf O O Hf Hf Hf O Hf O O O O O O O O O O Y O O O O O Y O O Ga O Ga O Y O Y O Y Y", "tags": "01000010101100001000110010110110011101110110101010101000111111100011011021212121222121112212122222112212122111122221211112211211211122221111122111111111111111111111", "positions_angstrom": [[1.927, 1.31, 7.643], [7.967, 5.244, 17.948], [3.949, 4.829, 5.871], [0.362, 1.265, 5.522], [1.901, 1.433, 6.01], [4.692, 8.739, 5.387], [7.83, 8.995, 12.219], [2.369, 4.428, 6.001], [0.868, 0.744, 14.802], [0.579, 6.617, 7.445], [7.891, 6.331, 13.07], [7.038, 7.643, 12.784], [9.398, 4.539, 7.222], [5.057, 4.369, 8.072], [8.849, 8.543, 6.067], [2.846, 0.21, 5.495], [0.541, 7.978, 14.342], [0.757, 1.27, 8.759], [10.086, 7.746, 5.346], [2.122, 8.178, 5.866], [9.744, 0.035, 11.408], [1.805, 4.048, 11.571], [7.41, 8.107, 5.434], [7.438, 3.297, 8.448], [3.698, 3.588, 13.584], [5.612, 6.641, 6.681], [5.052, 7.773, 9.363], [2.461, 1.601, 12.248], [5.364, 5.053, 6.641], [9.63, 3.805, 11.634], [4.744, 2.988, 14.715], [6.166, 9.104, 7.505], [8.04, 3.655, 6.971], [6.334, 3.128, 14.258], [0.211, 5.031, 9.561], [8.707, 8.232, 9.221], [9.86, 1.13, 7.954], [0.319, 2.262, 15.013], [7.388, 1.044, 11.073], [0.652, 2.501, 9.766], [2.357, 2.89, 5.448], [10.134, 8.286, 10.031], [7.914, 5.679, 16.279], [6.804, 4.389, 6.16], [0.416, 3.845, 10.698], [1.598, 4.3, 7.457], [5.9, 7.306, 11.659], [5.981, 8.136, 6.198], [7.959, 9.597, 9.66], [1.528, 5.65, 5.247], [5.81, 1.114, 10.775], [9.491, 1.085, 6.367], [6.074, 3.829, 9.219], [8.904, 10.156, 5.916], [3.611, 9.394, 7.693], [0.962, 7.053, 5.928], [6.307, 8.274, 14.084], [1.414, 9.191, 11.971], [7.697, 7.04, 9.644], [1.205, 10.445, 9.692], [6.11, 5.167, 10.161], [8.205, 10.159, 11.17], [6.166, 6.809, 10.153], [8.875, 8.168, 7.641], [4.966, 9.235, 8.584], [0.256, 5.11, 7.96], [5.519, 2.575, 10.114], [2.297, 3.094, 12.826], [3.306, 9.262, 6.094], [0.369, 9.534, 10.807], [5.053, 10.466, 9.708], [8.444, 2.309, 6.147], [2.449, 6.618, 23.691], [0.758, 0.144, 18.196], [2.445, 1.368, 23.694], [3.562, 9.474, 13.604], [5.946, 9.058, 23.75], [2.4, 2.648, 19.022], [4.194, 1.408, 21.74], [2.317, 8.885, 16.184], [9.447, 5.247, 22.22], [4.197, 2.661, 23.324], [0.698, 7.91, 23.322], [0.772, 6.764, 19.675], [7.696, 7.911, 23.321], [9.417, 7.955, 19.804], [9.489, 9.458, 18.43], [0.763, 8.07, 18.104], [7.696, 1.411, 21.739], [0.697, 2.66, 23.322], [0.735, 1.539, 19.596], [2.447, 9.058, 23.753], [9.226, 2.291, 14.576], [0.698, 4.132, 21.934], [0.693, 1.409, 21.738], [2.447, 3.809, 23.751], [9.446, 6.615, 23.692], [7.694, 6.66, 21.737], [4.423, 1.422, 14.967], [1.669, 9.544, 14.35], [5.945, 6.617, 23.692], [9.447, 3.806, 23.745], [4.171, 8.083, 18.067], [2.449, 10.497, 22.225], [0.524, 7.342, 16.18], [5.946, 1.368, 23.694], [5.947, 5.247, 22.221], [9.638, 2.754, 19.112], [4.097, 0.176, 18.149], [7.633, 6.86, 19.602], [4.062, 1.538, 19.618], [7.696, 9.383, 21.934], [5.947, 10.497, 22.224], [9.447, 9.055, 23.745], [5.947, 3.809, 23.748], [5.866, 9.428, 18.404], [4.195, 6.658, 21.735], [8.968, 6.858, 16.002], [5.914, 8.012, 19.898], [7.111, 2.738, 17.184], [9.419, 5.469, 20.125], [4.196, 4.131, 21.934], [4.196, 7.909, 23.322], [7.543, 8.085, 17.958], [1.106, 3.213, 13.923], [7.697, 2.661, 23.322], [5.305, 10.251, 14.47], [5.825, 4.286, 17.796], [4.197, 9.381, 21.935], [7.68, 0.001, 17.987], [2.438, 9.397, 18.324], [4.146, 6.719, 19.637], [9.448, 10.496, 22.222], [0.701, 9.383, 21.935], [2.447, 5.246, 22.221], [7.696, 4.133, 21.933], [5.866, 0.294, 20.025], [2.465, 8.032, 19.861], [9.476, 0.316, 20.058], [5.163, 0.661, 12.173], [4.135, 5.495, 17.96], [9.447, 1.364, 23.694], [0.696, 6.658, 21.737], [2.422, 5.519, 20.102], [5.485, 2.884, 19.192], [3.22, 10.35, 11.535], [6.302, 5.977, 16.289], [0.481, 5.472, 17.971], [8.392, 4.453, 15.416], [7.165, 0.433, 14.935], [2.418, 0.247, 20.13], [7.808, 8.902, 15.793], [4.486, 3.726, 16.184], [9.785, 9.221, 16.457], [7.587, 2.196, 15.481], [2.214, 6.156, 16.032], [9.59, 4.449, 18.57], [5.509, 9.238, 16.246], [7.591, 1.693, 19.349], [0.699, 2.903, 16.449], [8.311, 4.201, 13.267], [6.014, 5.461, 19.843], [4.216, 7.096, 16.162], [2.265, 4.219, 17.184]]}, "structure_after_r2SCAN": {"cell_angstrom": [10.5, 10.5, 29.0], "elements": "O O O O Si O O Si O O O Si O O Si O O Si O O O O O O O O O O Si O Si O Si O O Si O Si O O O O Si O Si O O Si O O Si Si Si O O Si O O O O O Si Si O Si Si O Si Si Si O O O O O O O O O O Hf Hf Hf Hf Hf O Hf O O Hf Hf O O O O O O O O Hf O O O Hf Hf O Hf O O Hf Hf O Hf O O Hf O O O O O O Hf O O Hf Hf Hf O O Hf Hf Hf O Hf O O O O O O O O O O Y O O O O O Y O O Ga O Ga O Y O Y O Y Y", "tags": "01000010101100001000110010110110011101110110101010101000111111100011011021212121222121112212122222112212122111122221211112211211211122221111122111111111111111111111", "positions_angstrom": [[1.927, 1.31, 7.643], [7.509, 5.442, 17.758], [3.949, 4.829, 5.871], [0.362, 1.265, 5.522], [1.901, 1.433, 6.01], [4.692, 8.739, 5.387], [7.793, 9.022, 12.133], [2.369, 4.428, 6.001], [0.511, 0.853, 14.645], [0.579, 6.617, 7.445], [7.712, 6.428, 13.022], [6.896, 7.757, 12.72], [9.398, 4.539, 7.222], [5.057, 4.369, 8.072], [8.849, 8.543, 6.067], [2.846, 0.21, 5.495], [0.152, 8.146, 14.17], [0.757, 1.27, 8.759], [10.086, 7.746, 5.346], [2.122, 8.178, 5.866], [9.661, 0.116, 11.294], [1.589, 4.126, 11.525], [7.41, 8.107, 5.434], [7.438, 3.297, 8.448], [3.438, 3.729, 13.449], [5.612, 6.641, 6.681], [5.004, 7.745, 9.289], [2.212, 1.668, 12.216], [5.364, 5.053, 6.641], [9.401, 3.795, 11.513], [4.44, 3.141, 14.607], [6.166, 9.104, 7.505], [8.04, 3.655, 6.971], [6.018, 3.288, 14.142], [0.119, 5.061, 9.541], [8.62, 8.26, 9.202], [9.86, 1.13, 7.954], [0.001, 2.369, 14.9], [7.275, 1.068, 11.089], [0.593, 2.52, 9.73], [2.357, 2.89, 5.448], [10.042, 8.311, 10.009], [7.482, 5.858, 16.081], [6.804, 4.389, 6.16], [0.237, 3.854, 10.651], [1.598, 4.3, 7.457], [5.783, 7.384, 11.587], [5.981, 8.136, 6.198], [7.872, 9.642, 9.599], [1.528, 5.65, 5.247], [5.712, 1.135, 10.749], [9.491, 1.085, 6.367], [6.07, 3.836, 9.216], [8.904, 10.156, 5.916], [3.611, 9.394, 7.693], [0.962, 7.053, 5.928], [6.108, 8.486, 13.921], [1.278, 9.226, 11.931], [7.625, 7.062, 9.615], [1.179, 10.443, 9.672], [6.1, 5.167, 10.171], [8.124, 10.208, 11.109], [6.097, 6.814, 10.123], [8.875, 8.168, 7.641], [4.966, 9.235, 8.584], [0.256, 5.11, 7.96], [5.458, 2.587, 10.068], [2.047, 3.174, 12.771], [3.306, 9.262, 6.094], [0.263, 9.562, 10.756], [5.019, 10.465, 9.693], [8.444, 2.309, 6.147], [1.977, 6.775, 23.482], [0.321, 0.307, 18.006], [1.973, 1.525, 23.485], [3.292, 9.585, 13.528], [5.475, 9.215, 23.541], [1.961, 2.807, 18.842], [3.722, 1.565, 21.531], [1.914, 9.019, 16.027], [8.976, 5.404, 22.011], [3.726, 2.818, 23.115], [0.226, 8.067, 23.113], [0.318, 6.901, 19.473], [7.224, 8.068, 23.113], [8.975, 8.111, 19.638], [9.073, 9.611, 18.274], [0.318, 8.225, 17.935], [7.224, 1.568, 21.53], [0.226, 2.817, 23.114], [0.293, 1.712, 19.386], [1.976, 9.215, 23.545], [8.917, 2.455, 14.445], [0.227, 4.289, 21.725], [0.221, 1.566, 21.529], [1.976, 3.966, 23.543], [8.974, 6.772, 23.483], [7.223, 6.817, 21.528], [4.087, 1.579, 14.841], [1.342, 9.669, 14.19], [5.474, 6.774, 23.483], [8.976, 3.963, 23.536], [3.732, 8.257, 17.888], [1.978, 10.654, 22.016], [0.092, 7.5, 16.002], [5.475, 1.525, 23.485], [5.475, 5.404, 22.012], [9.193, 2.922, 18.914], [3.652, 0.337, 17.946], [7.191, 7.023, 19.415], [3.613, 1.69, 19.416], [7.225, 9.54, 21.725], [5.475, 10.654, 22.015], [8.976, 9.212, 23.536], [5.476, 3.966, 23.54], [5.423, 9.581, 18.221], [3.723, 6.815, 21.526], [8.542, 7.032, 15.82], [5.462, 8.167, 19.711], [6.731, 2.922, 17.062], [8.965, 5.614, 19.913], [3.725, 4.288, 21.726], [3.725, 8.066, 23.113], [7.11, 8.24, 17.792], [0.847, 3.318, 13.854], [7.226, 2.818, 23.114], [5.003, 10.437, 14.339], [5.408, 4.456, 17.656], [3.725, 9.538, 21.726], [7.259, 0.148, 17.784], [2.0, 9.554, 18.143], [3.694, 6.89, 19.438], [8.977, 10.653, 22.013], [0.229, 9.54, 21.726], [1.976, 5.403, 22.013], [7.225, 4.29, 21.724], [5.414, 0.452, 19.819], [2.018, 8.183, 19.676], [9.025, 0.482, 19.857], [4.984, 0.749, 12.123], [3.722, 5.677, 17.765], [8.976, 1.521, 23.486], [0.224, 6.814, 21.528], [1.959, 5.661, 19.876], [5.03, 3.034, 19.0], [3.038, 10.453, 11.482], [5.876, 6.136, 16.042], [0.018, 5.626, 17.753], [8.036, 4.593, 15.306], [6.841, 0.64, 14.828], [1.964, 0.403, 19.925], [7.43, 9.109, 15.68], [4.112, 3.878, 16.049], [9.408, 9.385, 16.296], [7.267, 2.396, 15.374], [1.795, 6.312, 15.861], [9.12, 4.605, 18.342], [5.117, 9.389, 16.08], [7.157, 1.836, 19.154], [0.343, 2.988, 16.348], [8.076, 4.305, 13.145], [5.569, 5.612, 19.654], [3.784, 7.268, 15.98], [1.852, 4.394, 17.047]]}, "run_times": ["melt and quench of 2 cells with the learned potential PET-MAD, 64 runs (164 atoms): 2,831 to 5,038 s each on 4 vCPUs (AMD EPYC, Intel Xeon).", "r²SCAN relaxation, 128 runs (164 atoms): 103 to 878 s each on 16 vCPUs (AMD EPYC, Intel Xeon).", "HSE06 single point, 4 runs (164 atoms): 434 to 702 s each on 16 vCPUs (AMD EPYC, Intel Xeon)."]}